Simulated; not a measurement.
{"formula": "Sn2P2S6", "space_group": "P2_1/c", "property": "phonon spectrum", "method": {"name": "harmonic phonons by finite displacements in r²SCAN", "program": "The DFT code for the forces and phonopy 4.13 for the interpolation, with our own scripts for the force constants and sums", "known_error": "In our tests of r²SCAN on insulators without moments, the highest optical frequency at Γ, without any longitudinal shift, was typically 1.3% from the measured one (91 crystals) and the entropy at 298 K 1.2% (62), with nine in ten within about 6 and 4%, but one soft polar mode was 30% too low."}, "notes": ["The force constants are from frozen waves at 8 distinct wavevectors, on a superlattice that is at least 13 Å across.", "The LO–TO splitting is from Born charges and ε∞ found by perturbation theory with r²SCAN.", "The optical frequencies at Γ are without the shift of the longitudinal modes.", "The sums over the modes are given whether or not the crystal survives to each temperature, and leave out anharmonicity and thermal expansion.", "An instability between the calculated wavevectors could be missed, as could a weak one to a uniform strain.", "The Debye temperature is that of a Debye spectrum with the same mean frequency, and can lie far from the usual one, which rests on the sound waves.", "The dispersion's lines are in the reciprocal axes of the conventional cell, and run from Γ up to the wave that doubles the primitive cell. A point with * is interpolated, which is least sure for the lowest branches, and can make a real mode imaginary. At ζ = 0 the longitudinal modes have their shift for that direction.", "Wavevectors q are in the reciprocal axes of the conventional cell.", "The values leave out spin–orbit coupling.", "The remaining notes are on the crystal's structure and ground state.", "A real form can lie above another if it is made at high pressure or temperature. DFT can also misrank two forms, as r²SCAN puts rutile above anatase, and hcp Co above bcc.", "The gap in r²SCAN is typically 20 to 30% too narrow, by our tests."], "caution": "The crystal's structure or ground state is in some doubt; see the notes after the results.", "structure": {"cell": {"a": 6.575, "b": 7.657, "c": 11.508, "beta": 123.83}, "sites": [["Sn", "4e", 0.2397, 0.1491, 0.2832], ["P", "4e", 0.1243, 0.605, 0.0711], ["S", "4e", 0.097, 0.2024, 0.94], ["S", "4e", 0.2986, 0.6871, 0.9792], ["S", "4e", 0.3538, 0.0008, 0.7625]], "relaxed_in": "r²SCAN", "starting_structure": "a calculated one from the Materials Project"}, "values": {"has_imaginary_modes": false, "highest_frequency_cm-1": 594, "optical_frequencies_at_gamma_cm-1": [39, 44, 44, 51, 51, 53, 59, 66, 74, 75, 78, 82, 89, 91, 92, 100, 115, 130, 131, 134, 142, 143, 144, 146, 152, 173, 175, 175, 191, 199, 206, 206, 214, 221, 224, 246, 248, 264, 275, 275, 281, 284, 294, 377, 379, 439, 440, 544, 546, 554, 556, 557, 559, 567, 576, 579, 583], "highest_longitudinal_frequency_at_gamma_cm-1": 593, "frequencies_at_zone_boundary_cm-1": {"q = (0, 1/2, 1/2)": [24, 24, 37, 37, 50, 50, 56, 56, 56, 56, 70, 70, 71, 71, 87, 87, 89, 89, 111, 111, 136, 136, 139, 139, 141, 141, 150, 150, 178, 178, 184, 184, 202, 202, 218, 218, 218, 218, 247, 247, 267, 267, 284, 284, 289, 289, 377, 377, 437, 437, 546, 546, 554, 554, 556, 556, 579, 579, 587, 587], "q = (0, 0, 1/2)": [28, 28, 38, 38, 42, 42, 52, 52, 60, 60, 68, 68, 79, 79, 86, 86, 87, 87, 115, 115, 137, 137, 139, 139, 142, 142, 150, 150, 176, 176, 190, 190, 204, 204, 214, 214, 219, 219, 247, 247, 272, 272, 277, 277, 293, 293, 378, 378, 442, 442, 545, 545, 556, 556, 560, 560, 571, 571, 585, 585], "q = (0, 1/2, 0)": [32, 32, 36, 36, 50, 50, 52, 52, 56, 56, 66, 66, 82, 82, 85, 85, 97, 97, 109, 109, 134, 134, 139, 139, 142, 142, 146, 146, 178, 178, 181, 181, 204, 204, 214, 214, 218, 218, 247, 247, 267, 267, 285, 285, 290, 290, 377, 377, 438, 438, 546, 546, 554, 554, 555, 555, 578, 578, 589, 589], "q = (1/2, 1/2, 1/2)": [35, 35, 40, 40, 49, 49, 49, 49, 65, 65, 65, 65, 81, 81, 96, 96, 100, 100, 113, 113, 116, 116, 142, 142, 148, 148, 161, 161, 179, 179, 182, 182, 200, 200, 219, 219, 229, 229, 256, 256, 256, 256, 276, 276, 290, 290, 376, 376, 435, 435, 543, 543, 560, 560, 563, 563, 582, 582, 591, 591], "q = (1/2, 1/2, 0)": [35, 35, 41, 41, 48, 48, 52, 52, 56, 56, 74, 74, 86, 86, 96, 96, 99, 99, 104, 104, 118, 118, 141, 141, 148, 148, 157, 157, 172, 172, 184, 184, 204, 204, 217, 217, 230, 230, 251, 251, 260, 260, 274, 274, 291, 291, 376, 376, 435, 435, 543, 543, 561, 561, 563, 563, 580, 580, 592, 592], "q = (1/2, 0, 0)": [36, 37, 37, 40, 40, 48, 53, 53, 61, 66, 73, 77, 77, 78, 93, 96, 97, 100, 104, 114, 117, 120, 136, 140, 148, 154, 154, 162, 177, 178, 181, 181, 195, 197, 220, 221, 224, 234, 250, 250, 259, 261, 276, 281, 289, 291, 374, 379, 436, 438, 542, 543, 556, 559, 563, 572, 575, 578, 584, 594], "q = (1/2, 0, 1/2)": [37, 37, 41, 41, 47, 47, 55, 55, 64, 64, 72, 72, 83, 83, 84, 84, 101, 101, 107, 107, 120, 120, 145, 145, 146, 146, 160, 160, 174, 174, 180, 180, 204, 204, 221, 221, 231, 231, 252, 252, 257, 257, 276, 276, 292, 292, 376, 376, 437, 437, 542, 542, 561, 561, 570, 570, 573, 573, 589, 589]}, "dispersion_cm-1": {"(ζ, 0, 0)": {"ζ = 0": [0, 0, 0, 39, 43, 48, 51, 51, 53, 59, 66, 74, 78, 82, 83, 89, 92, 97, 111, 115, 131, 134, 136, 142, 143, 144, 146, 158, 175, 175, 186, 191, 199, 206, 206, 221, 224, 224, 246, 248, 264, 275, 275, 284, 292, 294, 377, 379, 439, 442, 544, 546, 556, 557, 559, 559, 567, 576, 583, 592], "ζ = 1/4*": [8, 27, 39, 42, 51, 52, 52, 55, 56, 62, 68, 70, 75, 80, 85, 88, 99, 100, 107, 112, 123, 129, 133, 140, 147, 148, 155, 156, 174, 178, 183, 185, 202, 203, 217, 218, 224, 229, 248, 250, 262, 263, 278, 279, 291, 293, 376, 379, 438, 441, 543, 544, 557, 559, 560, 568, 570, 576, 583, 593], "ζ = 1/2": [36, 37, 37, 40, 40, 48, 53, 53, 61, 66, 73, 77, 77, 78, 93, 96, 97, 100, 104, 114, 117, 120, 136, 140, 148, 154, 154, 162, 177, 178, 181, 181, 195, 197, 220, 221, 224, 234, 250, 250, 259, 261, 276, 281, 289, 291, 374, 379, 436, 438, 542, 543, 556, 559, 563, 572, 575, 578, 584, 594]}, "(0, ζ, 0)": {"ζ = 0": [0, 0, 0, 39, 44, 50, 51, 53, 59, 59, 66, 75, 78, 82, 89, 91, 92, 100, 106, 115, 130, 131, 134, 142, 143, 144, 151, 152, 173, 175, 175, 193, 199, 206, 206, 214, 221, 224, 246, 248, 264, 275, 275, 281, 292, 294, 377, 379, 439, 440, 544, 546, 554, 556, 557, 559, 567, 579, 583, 593], "ζ = 1/4*": [20, 23, 27, 41, 46, 48, 52, 53, 54, 62, 63, 73, 78, 82, 84, 90, 93, 104, 105, 111, 131, 133, 135, 142, 142, 143, 149, 149, 174, 177, 178, 188, 201, 205, 209, 215, 220, 220, 247, 247, 265, 270, 281, 282, 291, 292, 377, 378, 439, 439, 545, 546, 554, 556, 556, 557, 571, 582, 583, 592], "ζ = 1/2": [32, 32, 36, 36, 50, 50, 52, 52, 56, 56, 66, 66, 82, 82, 85, 85, 97, 97, 109, 109, 134, 134, 139, 139, 142, 142, 146, 146, 178, 178, 181, 181, 204, 204, 214, 214, 218, 218, 247, 247, 267, 267, 285, 285, 290, 290, 377, 377, 438, 438, 546, 546, 554, 554, 555, 555, 578, 578, 589, 589]}, "(0, 0, ζ)": {"ζ = 0": [0, 0, 0, 39, 43, 51, 51, 53, 59, 66, 69, 74, 75, 78, 82, 89, 92, 92, 115, 122, 131, 134, 137, 142, 143, 144, 146, 153, 175, 175, 187, 191, 199, 206, 206, 215, 221, 224, 246, 248, 269, 275, 275, 284, 287, 294, 377, 379, 439, 444, 544, 546, 556, 557, 559, 559, 567, 576, 583, 586], "ζ = 1/4*": [18, 20, 24, 39, 42, 49, 51, 53, 58, 67, 69, 70, 77, 78, 82, 87, 91, 91, 115, 118, 135, 136, 139, 140, 141, 143, 149, 151, 175, 176, 188, 191, 201, 205, 209, 216, 219, 222, 246, 248, 270, 274, 275, 282, 289, 294, 377, 378, 440, 444, 544, 545, 556, 557, 559, 560, 568, 574, 584, 586], "ζ = 1/2": [28, 28, 38, 38, 42, 42, 52, 52, 60, 60, 68, 68, 79, 79, 86, 86, 87, 87, 115, 115, 137, 137, 139, 139, 142, 142, 150, 150, 176, 176, 190, 190, 204, 204, 214, 214, 219, 219, 247, 247, 272, 272, 277, 277, 293, 293, 378, 378, 442, 442, 545, 545, 556, 556, 560, 560, 571, 571, 585, 585]}}, "density_of_states": {"bin_width_cm-1": 40, "percent_of_modes": [5, 17, 12, 12, 8, 10, 9, 4, 0, 3, 3, 0, 0, 7, 9]}, "mean_frequency_cm-1": 232, "mean_frequency_by_element_cm-1": {"Sn": 71, "P": 405, "S": 228}, "debye_temperature_of_the_mean_frequency_K": 446, "widest_gap_cm-1": 98, "branch_groups": [{"branches": 38, "range_cm-1": [0, 234], "kinetic_energy_percent": {"S": 61, "Sn": 31}}, {"branches": 8, "range_cm-1": [246, 295], "kinetic_energy_percent": {"S": 79, "P": 18}}, {"branches": 2, "range_cm-1": [374, 379], "kinetic_energy_percent": {"S": 81, "P": 19}}, {"branches": 2, "range_cm-1": [435, 444], "kinetic_energy_percent": {"S": 78, "P": 22}}, {"branches": 2, "range_cm-1": [542, 546], "kinetic_energy_percent": {"P": 71, "S": 29}}, {"branches": 8, "range_cm-1": [553, 594], "kinetic_energy_percent": {"P": 65, "S": 35}}], "zero_point_energy_meV_per_atom": 43.2, "vibrational_free_energy_meV_per_atom": {"50 K": 42, "100 K": 38, "200 K": 18, "298 K": -10, "600 K": -138, "1000 K": -366}, "vibrational_entropy_J_per_K_mol_atoms": {"50 K": 5.2, "100 K": 12.5, "200 K": 23.9, "298 K": 32.1, "600 K": 48.2, "1000 K": 60.6}, "isochoric_heat_capacity_J_per_K_mol_atoms": {"50 K": 7.6, "100 K": 13.5, "200 K": 19.2, "298 K": 21.7, "600 K": 24.0, "1000 K": 24.6}, "isochoric_specific_heat_at_298_K_J_per_g_K": 0.441, "mean_on_site_force_constant_N_per_m": {"Sn": 53, "P": 367, "S": 138}, "rms_displacement_along_one_axis_at_298_K_Å": {"Sn": 0.178, "P": 0.122, "S": 0.143}, "rms_displacement_along_one_axis_at_0_K_Å": {"Sn": 0.052, "P": 0.049, "S": 0.06}, "rms_displacement_by_axis_at_298_K_Å": {"Sn": {"a": 0.153, "b": 0.176, "c": 0.207}, "P": {"a": 0.104, "b": 0.124, "c": 0.132}, "S": {"a": 0.132, "b": 0.145, "c": 0.148}}}, "measured": ["Measured on Sn2P2S6 (Pc): heat capacity 240 J/(mol K) (298 K)."], "ground_state": {"method": "r²SCAN", "program": "dft", "energy_above_hull_meV_per_atom": 7, "magnetic_order": "none"}, "notes_on_the_results": {"notes": ["The zone's boundary is listed only where a wave doubles the cell. The softest mode there has 67% of its kinetic energy on Sn and 25% on S. Sn moves furthest.", "The remaining notes are on the crystal's structure and ground state.", "The crystal lies 7 meV per atom above another structure of this formula, a measured one (COD 7222638) in space group Pc."]}, "run_times": {"this_property": ["r²SCAN single point, 139 runs: from 11 s (20 atoms, 64 k-points) to 75 s (40 atoms, 32 k-points) on 16 vCPUs (AMD EPYC), summing to 71 min.", "r²SCAN DFPT permittivity and Born charges with their ground state (20 atoms, 36 k-points, further k-points of its own for the field's response): 47 s on 16 vCPUs (AMD EPYC).", "phonopy, phonon spectrum and thermal properties from given force constants (20 atoms): 8 s on 4 vCPUs (Intel Xeon).", "phonopy, phonon density of states from given force constants (20 atoms): 4 s on 4 vCPUs (Intel Xeon).", "phonopy, phonon dispersion from given force constants (20 atoms): 2 s on 4 vCPUs (Intel Xeon).", "Together these used 19 vCPU-hours."]}}